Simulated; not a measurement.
{"formula": "C14H14Cl2N4Zn", "space_group": "P2_1", "property": "point defect", "of": {"defect": "N vacancy", "site_is_one_of": [["N", "2a", 0.0173, 0.3952, 0.7871], ["N", "2a", 0.1361, 0.4266, 0.9069], ["N", "2a", 0.2977, 0.9198, 0.4933], ["N", "2a", 0.4265, 0.8333, 0.521]]}, "method": {"name": "r²SCAN+rVV10 supercell at one k-point, searched from several starting structures in PBEsol, corrected for its size, and set against HSE06's band edges", "program": "VASP 6.6.1, with our DFT code for the band edges and the permittivity, and pydefect 0.10.1 for the correction", "known_error": "Seven anion vacancies' levels were 0.6 eV from measured ones on average; formation energies were 0.5 eV off for Schottky and Frenkel pairs, nearly all in halides, and a like calculation of neutral oxygen vacancies was 0.8 eV off."}, "notes": ["Charges from +3 to −1 were calculated, in a supercell of 140 atoms whose images lie 11.0 Å apart. There, at one mean-value k-point, away from Γ, VASP relaxed 16 defect structures with PBEsol, and then, with r²SCAN+rVV10, the best at each charge that the defect held. A relaxation stops, often at its first step in the second functional, once it is predicted to gain under 4 meV more in the first or 8 meV in the second, and that gain is counted. One that runs out of steps may have up to 50 meV left. The size correction (after Kumagai and Oba) uses a static permittivity of 3.5 to 4.1 by axis. Of the four sites that N has, only three were calculated.", "Only the nearest neighbours are listed, so longer bonds may be left out.", "The remaining notes are on the crystal's structure and ground state.", "The gap in r²SCAN+rVV10 is typically 20 to 30% too narrow, by our tests."], "caution": "Some of these results are doubtful; see the notes after them.", "structure": {"cell": {"a": 7.494, "b": 10.89, "c": 8.915, "beta": 96.53}, "sites": [["Zn", "2a", 0.1918, -0.0004, 0.2996], ["C", "2a", 0.0547, 0.279, 0.7532], ["C", "2a", 0.1445, 0.4775, 0.231], ["C", "2a", 0.1459, 0.5524, 0.9638], ["C", "2a", 0.1966, 0.489, 0.3849], ["C", "2a", 0.1981, 0.2351, 0.8521], ["C", "2a", 0.2101, 0.5586, 0.1296], ["C", "2a", 0.2469, 0.3323, 0.9476], ["C", "2a", 0.2565, 0.9563, 0.6284], ["C", "2a", 0.3122, 0.5824, 0.439], ["C", "2a", 0.3273, 0.6519, 0.1844], ["C", "2a", 0.3567, 0.8917, 0.7437], ["C", "2a", 0.3773, 0.6649, 0.3389], ["C", "2a", 0.4642, 0.814, 0.6701], ["C", "2a", 0.4993, 0.7681, 0.3993], ["N", "2a", 0.0173, 0.3952, 0.7871], ["N", "2a", 0.1361, 0.4266, 0.9069], ["N", "2a", 0.2977, 0.9198, 0.4933], ["N", "2a", 0.4265, 0.8333, 0.521], ["H", "2a", 0.0234, 0.7336, 0.3399], ["H", "2a", 0.0103, 0.5907, 0.9422], ["H", "2a", 0.0536, 0.404, 0.1908], ["H", "2a", 0.1459, 0.4246, 0.4624], ["H", "2a", 0.1576, 0.0275, 0.6334], ["H", "2a", 0.2329, 0.6058, 0.898], ["H", "2a", 0.2588, 0.1453, 0.8568], ["H", "2a", 0.3498, 0.5916, 0.5597], ["H", "2a", 0.353, 0.9025, 0.8636], ["H", "2a", 0.3508, 0.3415, 0.0406], ["H", "2a", 0.3772, 0.7167, 0.1064], ["H", "2a", 0.3694, 0.2335, 0.5529], ["H", "2a", 0.4352, 0.2473, 0.2887], ["H", "2a", 0.4805, 0.3343, 0.689], ["Cl", "2a", 0.0778, 0.1775, 0.3696], ["Cl", "2a", 0.3943, 0.0206, 0.1349]], "relaxed_in": "r²SCAN+rVV10", "starting_structure": "a measured one from the Crystallography Open Database"}, "values": {"stable_charges": null, "transition_levels": null, "formation_energy_with_fermi_level_at_valence_band_top_eV": null, "formation_energy_with_fermi_level_in_mid_gap_eV": null}, "ground_state": {"method": "r²SCAN+rVV10", "program": "our DFT code", "energy_above_hull_meV_per_atom": 222, "magnetic_order": "none"}, "notes_on_the_results": {"notes": ["The band edges are HSE06's, by our DFT code, 5.3 eV apart. Aligned by the mean electrostatic potential, HSE06's valence-band top lies 0.41 eV below r²SCAN+rVV10's, and its conduction-band bottom 0.42 eV above r²SCAN+rVV10's, whose gap is 4.45 eV with the supercell's settings. Unless it is said below, a deep level stays put while those edges move, so its depth changes by that edge's shift.", "The defect's levels aren't settled, since at a charge of +3 the whole cell rearranged. Started from the same rearrangement, the perfect supercell gains nothing that matters in PBEsol, so the rearrangement is the defect's own, and reaches too far for this cell.", "The study goes on without counting those runs of the defect, so none of the numbers below is settled. That leaves no calculated state at a charge of +3, though one there may be stable. It may lie far lower, so any formation energy below may be far too high, and any charge beyond those that were calculated is a guess. As the Fermi level rises through the gap, the defect's charge goes from +1 to 0, then −1. (+1/0) lies 0.21 eV above the valence-band top and 5.07 eV below the conduction-band bottom. (0/−1) lies 4.10 eV above the valence-band top and 1.18 eV below the conduction-band bottom.", "At a charge of +1, one H atom nearby moves 2.2 Å, and then has 1 C at 1.23 Å, and 4 atoms have between them formed 1 C–H bond of 1.23 Å, 1 C–N bond of 1.47 Å and 1 C–C bond of 1.52 Å. At a charge of 0, with one unpaired electron and 75% of the atoms' spin on one C and one N, one H atom nearby moves 1.9 Å, and then has 1 C at 1.10 Å, while one other H atom moves 1.0 Å, and 4 atoms have between them formed 1 C–H bond of 1.10 Å, 1 C–N bond of 1.49 Å and 1 C–C bond of 1.54 Å. At a charge of −1, its 2 nearest C (at first 1.34 to 1.45 Å away) move by under 0.05 Å on average, and its nearest N (at first 1.35 Å away) moves about 0.3 Å outwards, and two C have formed a bond of 1.50 Å.", "Formation energy, not settled: 0.54 eV with the Fermi level in mid-gap (0.33 eV at the valence-band top and −0.64 eV at the conduction-band bottom), with a chemical potential, counted from the element at 0 K, of −0.53 eV for N, in equilibrium with elemental C, solid CH₄ from the Materials Project, solid NH₄Cl from the Materials Project, solid Zn₂(NH₃)₂(NH₂)₃Cl from OQMD and solid Zn(NH₃)₂Cl₂ (structure by analogy). By these energies the crystal can't form from Cl₂, H₂ and N₂ at 1000 K and 1 bar (−1.20 eV for Cl, −0.71 eV for H and −1.03 eV for N), so, of the growths that its competing phases allow, the one that needs the least of those gases is taken, whether or not it is the best. Where the energy is below zero, the defect would form until it had moved the Fermi level. These energies put the crystal 222 meV per atom above its competing phases of other formulas, so it is taken as level with them, which narrows the chemical potentials' range or fixes them.", "At a charge of −1 the defect can capture a hole from the valence-band top, which frees 4.10 eV. Its luminescence isn't settled, since its levels aren't, so these numbers are only for information. The atoms then rearrange, by 8.6 amu^½ Å in mass-weighted distance, and give 1.78 eV to phonons, so the emission peaks at 2.31 eV. Of that relaxation, 0.15 eV is the correction for the cell's size, mostly for the ions' polarisation beyond it. The motion and its forces are only those within the cell. An atom moves by 1.5 Å or more, so that distance is too long if a like site lies nearer. By the forces that set off that motion, the phonons' mean energy is 40 meV, and so the Huang–Rhys factor is 45. That makes the band 0.63 eV wide at half its height in the cold, and 0.78 eV at 300 K. The two states' parabolas cross 0.75 eV up, which is the classical barrier to capture without light. Any error in HSE06's gap passes into these energies.", "At a charge of +3 at least one starting structure didn't settle, or rearranged the whole cell, and is left out. It didn't settle on every site, so a lower one may have been missed. (+1/0) lies inside r²SCAN+rVV10's own valence band, and is in the gap only if it really stays put while that edge moves to HSE06's."]}, "run_times": {"this_property": ["Our DFT code, r²SCAN single point, 2 runs (70 atoms): 16 s (16 k-points) and 32 s (60 k-points) on 16 vCPUs (AMD EPYC).", "Our DFT code, r²SCAN single point with band energies, 3 runs (70 atoms, 16 k-points): from 22 s (bands at 17 k-points) to 91 s (bands at 68 k-points) on 16 vCPUs (AMD EPYC), summing to 2.5 min.", "Our DFT code, HSE06 single point with band energies (70 atoms, 8 k-points, bands at 2 k-points): 3.0 min on 32 vCPUs (Intel Xeon).", "Our DFT code, r²SCAN single point with band energies (70 atoms, 36 k-points, bands at 4 k-points): 28 s on 16 vCPUs (Intel Xeon).", "Our DFT code, r²SCAN DFPT Γ-point phonons, permittivity and Born charges with their ground state (70 atoms, 16 k-points, further k-points of its own for the field's response): 6.4 min on 16 vCPUs (Intel Xeon).", "pydefect, finite-size charge corrections, 19 runs: 2 to 4 s each on 4 vCPUs (AMD EPYC), summing to 45 s.", "Its runs, timed or not, include those on the perfect crystal, and any on an element, but not those behind its hull of competing phases."]}}